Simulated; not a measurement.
{"formula": "LaCrO4(OH)", "space_group": "P2_1/c", "property": "spin–orbit splittings at the band edges", "method": {"name": "r²SCAN with spin–orbit coupling", "program": "dft", "known_error": "In our tests on 11 semiconductors with no atom heavier than tellurium, r²SCAN's split-off energies were typically 5% under the measured ones (in Carrier and Wei, arXiv:cond-mat/0403409), while its gaps are usually too narrow, and its spin splittings have had only one test against measurement (Sakano et al., arXiv:1205.3005)."}, "notes": ["The bands, and so the gap, were made self-consistent with spin–orbit coupling, with no atom moved.", "The crystal has an inversion, which with time reversal keeps every level twofold, so no band's spins are split.", "Coordinates of k are in the reciprocal axes of the conventional cell.", "The remaining notes are on the crystal's structure and ground state.", "In a chromate or an alkali metal's vanadate, the gap in r²SCAN can be too wide, as four were by 15 to 23% in our tests."], "values": {"r²SCAN_gap_without_the_coupling_eV": 2.78, "r²SCAN_gap_with_the_coupling_eV": 2.78, "valence_top_at": "zone-boundary point k = (0.5, 0, −0.5)", "conduction_bottom_at": "Γ", "valence_spin_splitting_meV": 0, "valence_spin_splitting_coefficient_α_eV_Å": 0, "conduction_spin_splitting_meV": 0, "conduction_spin_splitting_coefficient_α_eV_Å": 0}, "structure": {"cell": {"a": 4.729, "b": 13.181, "c": 7.228, "beta": 111.58}, "sites": [["La", "4e", 0.1664, 0.058, 0.2999], ["Cr", "4e", 0.4092, 0.1478, 0.8823], ["O", "4e", 0.1834, 0.0692, 0.9482], ["O", "4e", 0.2302, 0.5812, 0.0515], ["O", "4e", 0.2505, 0.2417, 0.3198], ["O", "4e", 0.2752, 0.6615, 0.4319], ["O", "4e", 0.472, 0.0962, 0.6943], ["H", "4e", 0.2176, 0.6486, -0.0043]], "relaxed_in": "r²SCAN", "starting_structure": "a measured one from the Crystallography Open Database"}, "ground_state": {"method": "r²SCAN", "program": "dft", "energy_above_hull_meV_per_atom": 0, "magnetic_order": "none"}, "notes_on_the_results": {"notes": ["Without the coupling, neither edge is a threefold level that lies clear of the other bands, so no split-off energy is given."]}, "run_times": {"this_property": ["r²SCAN+SOC single point with band energies (32 atoms, 24 k-points, with a search for the band edges over many further k-points): 29 s on 16 vCPUs (AMD EPYC)."]}}